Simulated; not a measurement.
{"material": "amorphous ZrSiO₄", "defect": "As in place of Si", "method": "These results are calculated by density functional theory, in the hybrid HSE06 unless a key names another functional. The film is modelled by 6 periodic cells, with no surface, which were chosen from 8 for a low energy, a wide gap and few dangling bonds. First the learned potential PET-MAD-S 1.6 quenched them from the melt at about 70 K/ps, with springs to keep hot anions from pairing. r²SCAN then aged each by keeping whichever of over 100 local disturbances lowered it, and r²SCAN+rVV10 relaxed it to zero stress. Plain r²SCAN then relaxed its atoms once more. Each site is a random Si atom of a cell. The film only relaxes about the defect, and isn't melted or annealed with it, so an impurity that was there during growth may be bonded otherwise. Our plane-wave PAW DFT code relaxed each charge at fixed volume and spin, first in r²SCAN (500 eV) from distorted starts and from the neighbouring charges' structures, and then in HSE06 (450 eV) from the best of those, at Γ. Spin–orbit coupling and zero-point motion are left out. Charged cells have Kumagai and Oba's correction, and vertical levels that of Gake et al., both in our own code, with the film's dielectric constants from perturbation theory in r²SCAN, at Γ in one to three of its cells.", "known_error": "In our tests, mostly on vacancies, H and main-group guests in oxides and nitrides, a site's thermodynamic level in HSE06 moved by 0.05 eV in VASP at the same structures (root mean square), by 0.2 in a cell four times as large, and by 0.2 with 60% more starts, which moved a mean of six sites by 0.1. Most hardly moved, and a few by 1 eV or more. Those starts moved HSE06's vertical levels by 0.4 eV, and formation energies in both HSE06 and r²SCAN by 0.2, apart from two sites in Si₃N₄. Where we compared them, HSE06's gaps of such cells lay from about 1.5 eV under measured ones (SiO₂ and AlN) to about 1 over (Nb₂O₅), so whether a level near an edge is in a real film's gap isn't settled.", "check_against_measurements": "In HSE06, eleven vertical levels in amorphous oxides were 0.9 eV from measured absorption, photoemission and detrapping energies (root mean square), which misses our bar of 0.6, though an absorption also has the attraction that these leave out. The error in a change was 1.2 eV, against 2.1 for predicting none. HSE06's thermodynamic levels in two silicate glasses failed against redox potentials in melts: under 80% of pairs were in order, and changes were worse than predicting none. A melt compensates each charge and these cells don't, and the errors follow the defect's charge, by about 1 eV for each unit.", "definitions": "A level is the Fermi level at which two relaxed charges are equal in energy, whatever barrier lies between them. A vertical level keeps the atoms of its first charge, and has no attraction between electron and hole. Each method's edges are its own highest filled and lowest empty levels of the same cell with nothing added. They can be tail states, and they and the film's own traps can lie on the miscoordinated atoms that a fast quench leaves. U is the level at which a charge gains an electron less that at which it loses one. It is given only at sites where every carrier is on or beside the defect, and the spin on the As changes in both steps with no bond between anions made or broken, so its mean needn't be the difference of the mean levels. A carrier counts as spread if under about half of it lies in a sphere of 15 atoms' volume. So small a cell can't hold a shallow, hydrogen-like state. A state with no unpaired electron is spin-restricted. Each method has its own state of each charge, which is the lowest that it found, except that one with a spread carrier has to be 0.7 eV lower to count, and one with a carrier trapped elsewhere 0.5 eV. Charges that weren't tried can be lower, as the film itself can trap further carriers. A bond is any contact within 0.45 Å of the covalent radii's sum that no third atom bridges at over 80°. Formation energies have the Fermi level at the method's own valence edge, and exchange atoms with black As and Si. They leave out what the glass itself gained, where undoing the defect shows a gain. If the As held all the change, its formal valence would be the charge plus 4. An atom's spin or share is that in its Voronoi cell.", "charges_tried": ["+1", "0", "−1"], "site": "2 of 6", "place_angstrom": [7.03, 1.06, 2.18], "bonds_of_the_Si_that_was_there_in_r2scan": "O at 1.59, O at 1.61, O at 1.65, O at 1.67 Å", "the_host_cells_atoms_by_number_of_bonds_in_r2scan": {"O": {"2": 32, "3": 39, "4": 1}, "Si": {"4": 18}, "Zr": {"5": 3, "6": 7, "7": 8}}, "structure_before_relaxing_made_from_the_r2scan_host": {"lattice_angstrom": [[11.028, 0.114, 0.381], [0.112, 11.26, 0.017], [0.367, 0.01, 11.612]], "positions_angstrom": {"O1": [5.9, 6.84, 2.68], "O2": [11.51, 11.15, 10.94], "O3": [-0.08, 6.08, 7.48], "O4": [7.45, 10.49, 5.19], "O5": [1.99, 9.55, 8.91], "O6": [4.42, 2.88, 4.65], "O7": [8.17, 1.47, 6.29], "O8": [6.18, 8.03, 11.2], "O9": [11.1, 9.07, 1.96], "O10": [3.85, 5.33, 5.72], "O11": [1.14, 10.84, 6.61], "O12": [5.14, 4.31, 2.47], "O13": [6.89, -0.25, 10.3], "O14": [5.23, 5.64, 10.82], "O15": [6.33, 10.91, 7.71], "O16": [4.76, 4.67, 8.41], "O17": [9.39, 10.22, 3.48], "O18": [1.28, 6.15, 5.4], "O19": [2.7, 10.31, 11.41], "O20": [9.18, 3.65, 7.45], "O21": [5.06, 1.32, 9.52], "O22": [7.92, 8.37, 1.56], "O23": [2.5, 5.04, 3.43], "O24": [4.96, 10.0, 1.11], "O25": [2.21, 4.19, 0.99], "O26": [0.69, 2.37, -0.25], "O27": [0.73, 9.95, 4.07], "O28": [0.64, 6.53, 1.48], "O29": [8.57, 1.56, 2.5], "O30": [10.12, 5.06, 4.32], "O31": [0.73, 7.97, 10.87], "O32": [3.21, 3.15, 10.12], "O33": [4.71, 0.4, 5.49], "O34": [3.58, 7.67, 10.35], "O35": [8.69, 6.06, 6.06], "O36": [5.48, 9.4, 3.85], "O37": [2.67, 9.38, 2.21], "O38": [9.8, 10.63, 6.08], "O39": [6.49, 1.42, 3.72], "O40": [2.38, 7.22, 7.5], "O41": [5.49, 8.11, 7.44], "O42": [6.31, 1.74, 0.93], "O43": [1.35, 2.84, 3.07], "O44": [0.28, 8.41, 6.22], "O45": [6.96, 8.01, 5.37], "O46": [8.93, 7.3, 3.62], "O47": [3.3, 7.43, 4.28], "O48": [8.22, 8.9, 7.86], "O49": [6.65, 3.68, 10.05], "O50": [3.56, 2.24, 7.54], "O51": [9.72, -0.35, 8.96], "O52": [9.34, 9.4, 11.16], "O53": [7.37, 5.11, 3.98], "O54": [0.77, 3.35, 5.64], "O55": [2.47, 0.75, 9.19], "O56": [6.58, 3.38, 6.86], "O57": [9.16, 0.73, 11.39], "O58": [6.99, 6.0, 8.78], "O59": [2.14, 1.23, 4.93], "O60": [10.07, 3.92, 1.77], "O61": [9.07, 3.21, 11.47], "O62": [11.26, 11.65, 2.22], "O63": [9.76, 5.94, 11.79], "O64": [7.19, 10.71, 2.08], "O65": [4.05, 1.13, 2.92], "O66": [3.71, 9.79, 6.68], "O67": [3.67, 7.16, 1.07], "O68": [7.88, 1.68, 8.68], "O69": [7.44, 4.88, 1.45], "O70": [4.62, 10.0, 9.46], "O71": [3.1, 1.89, 0.81], "O72": [10.48, 1.61, 4.68], "Si73": [2.78, 5.98, 4.74], "Si74": [9.98, 10.76, 10.54], "Si75": [8.7, 5.94, 4.43], "Si76": [4.84, 7.13, 11.24], "Si77": [7.92, 2.66, 7.37], "Si78": [4.93, 1.39, 4.27], "Si79": [2.52, 2.94, 11.58], "Si80": [6.42, 5.31, 2.64], "Si81": [0.9, 2.18, 4.51], "Si82": [8.86, 4.54, 0.78], "Si83": [5.93, 5.01, 9.49], "Si84": [1.97, 10.68, 10.0], "Si85": [0.98, 7.07, 6.77], "Si86": [5.77, 11.04, 9.24], "Si87": [3.6, 1.94, 9.15], "Si88": [0.27, 9.91, 5.64], "Si89": [10.96, 10.26, 3.03], "Zr90": [4.66, 3.81, 6.65], "Zr91": [7.49, 2.06, 10.69], "Zr92": [2.79, 0.36, 6.58], "Zr93": [4.33, 8.17, 2.81], "Zr94": [1.81, 8.16, 0.52], "Zr95": [3.41, 11.06, 1.43], "Zr96": [10.44, 4.83, 6.52], "Zr97": [10.13, 1.74, 1.04], "Zr98": [8.72, 0.71, 4.54], "Zr99": [6.85, 9.54, 0.31], "Zr100": [3.47, 3.27, 2.59], "Zr101": [7.64, 8.94, 3.62], "Zr102": [0.59, 4.82, 2.38], "Zr103": [3.64, 8.48, 8.39], "Zr104": [9.83, 7.77, 0.8], "Zr105": [5.68, 9.64, 5.95], "Zr106": [8.45, 10.87, 7.6], "Zr107": [7.38, 7.28, 7.28], "As108": [7.03, 1.06, 2.18]}}, "gap_in_hse06_ev": 5.5, "gap_in_r2scan_ev": 4.24, "levels": [{"charges": "+1/0", "above_valence_edge_in_hse06_ev": 3.84, "below_conduction_edge_in_hse06_ev": 1.65, "above_valence_edge_in_r2scan_ev": 2.89}, {"charges": "0/−1", "above_valence_edge_in_hse06_ev": 2.27, "below_conduction_edge_in_hse06_ev": 3.22, "above_valence_edge_in_r2scan_ev": 1.33}, {"charges": "+1/−1", "above_valence_edge_in_hse06_ev": 3.06, "below_conduction_edge_in_hse06_ev": 2.44, "above_valence_edge_in_r2scan_ev": 2.11}], "vertical_levels": [{"from_charge": "0", "to_charge": "+1", "above_valence_edge_in_hse06_ev": 1.13, "below_conduction_edge_in_hse06_ev": 4.36}, {"from_charge": "0", "to_charge": "−1", "above_valence_edge_in_hse06_ev": 4.49, "below_conduction_edge_in_hse06_ev": 1.0}, {"from_charge": "−1", "to_charge": "0", "above_valence_edge_in_hse06_ev": 0.16, "below_conduction_edge_in_hse06_ev": 5.34}], "u_by_charge_in_hse06_ev": {"0": -1.57}, "states_in_hse06": [{"charge": "+1", "unpaired_electrons": 0, "lowest_of_the_charges_tried_at_fermi_levels": "below 3.06 eV", "formation_energy_in_r2scan_ev": 3.51, "correction_included_in_hse06_ev": 0.16, "bonds_of_the_added_As": "O at 1.66, O at 1.67, O at 1.68, O at 1.73 Å", "unpaired_electrons_tried_in_either_method": [0], "starts": {"HSE06": 1, "r²SCAN": 7}, "largest_force_ev_per_angstrom": 0.023, "relaxed_positions_of_atoms_that_moved_over_0.15_angstrom": {"O2": [11.45, 11.26, 10.76], "O4": [7.42, 10.39, 5.31], "O5": [2.11, 9.95, 8.72], "O6": [4.12, 2.81, 4.61], "O7": [8.34, 1.28, 6.53], "O10": [4.09, 5.3, 5.73], "O11": [1.01, 10.91, 6.48], "O13": [6.8, -0.09, 10.41], "O14": [4.84, 5.81, 10.36], "O16": [4.76, 3.85, 8.52], "O18": [1.51, 6.06, 5.55], "O19": [2.66, 10.57, 11.35], "O20": [9.24, 3.65, 7.3], "O21": [5.09, 1.47, 9.45], "O28": [0.8, 6.5, 1.49], "O32": [3.12, 3.28, 10.15], "O33": [4.44, 0.32, 5.64], "O34": [3.5, 7.96, 10.49], "O38": [9.77, 10.36, 5.99], "O39": [6.67, 1.38, 3.96], "O40": [2.39, 7.22, 7.75], "O42": [6.2, 1.92, 1.11], "O44": [0.52, 8.37, 6.16], "O48": [8.24, 8.6, 7.95], "O49": [6.49, 3.87, 10.53], "O50": [3.51, 2.22, 7.34], "O51": [9.47, -0.2, 8.93], "O55": [2.53, 1.02, 9.13], "O56": [6.69, 3.28, 6.57], "O58": [6.64, 5.63, 8.42], "O65": [3.84, 0.99, 2.96], "O66": [3.61, 9.65, 6.7], "O68": [7.75, 2.16, 8.84], "O70": [4.62, 10.15, 9.41], "Si73": [2.94, 5.92, 4.77], "Si74": [9.89, 10.89, 10.48], "Si78": [3.75, 1.22, 4.54], "Si83": [5.74, 4.81, 9.47], "Si84": [1.98, 10.98, 9.95], "Si86": [5.77, 11.2, 9.24], "Si87": [3.79, 2.38, 8.98], "Zr90": [4.8, 3.61, 6.42], "Zr91": [7.45, 2.19, 10.75], "Zr92": [2.64, 0.13, 7.08], "Zr104": [9.76, 7.91, 0.64], "Zr106": [8.43, 10.5, 7.48], "Zr107": [7.25, 7.13, 7.22], "As108": [7.0, 1.16, 2.35]}}, {"charge": "0", "unpaired_electrons": 1, "carriers": "on or beside the defect", "formation_energy_in_r2scan_ev": 6.39, "bonds_of_the_added_As": "O at 1.72, O at 1.74, O at 1.78, O at 2.02 Å", "atoms_with_most_spin": [{"atom": "As108", "spin": 0.38}, {"atom": "O39", "spin": 0.21, "from_the_added_atom_angstrom": 2.0, "bonds": "Si at 1.64, As at 2.02, Zr at 2.24 Å"}, {"atom": "O42", "spin": 0.17, "from_the_added_atom_angstrom": 1.7, "bonds": "As at 1.74, Zr at 1.96 Å"}], "unpaired_electrons_tried_in_either_method": [1], "starts": {"HSE06": 1, "r²SCAN": 17}, "largest_force_ev_per_angstrom": 0.015, "relaxed_positions_of_atoms_that_moved_over_0.15_angstrom": {"O8": [6.15, 8.1, 11.35], "O12": [5.19, 4.16, 2.52], "O13": [7.03, -0.37, 10.09], "O22": [7.89, 8.52, 1.57], "O24": [5.03, 10.45, 0.77], "O29": [8.51, 1.7, 2.44], "O37": [2.86, 9.31, 2.19], "O39": [6.58, 1.5, 4.09], "O42": [6.3, 1.7, 0.49], "O49": [6.81, 3.78, 9.95], "O61": [9.22, 3.31, 11.41], "O63": [9.74, 6.04, 11.9], "O64": [7.17, 10.87, 2.06], "O65": [4.21, 1.16, 2.95], "Zr91": [7.72, 2.2, 10.52], "Zr93": [4.31, 7.98, 2.89], "As108": [6.81, 1.31, 2.1]}}, {"charge": "−1", "unpaired_electrons": 0, "carriers": "on or beside the defect", "lowest_of_the_charges_tried_at_fermi_levels": "above 3.06 eV", "formation_energy_in_r2scan_ev": 7.72, "correction_included_in_hse06_ev": 0.04, "bonds_of_the_added_As": "O at 1.72, O at 1.78, O at 1.84 Å", "unpaired_electrons_tried_in_either_method": [0, 2], "starts": {"HSE06": 1, "r²SCAN": 29}, "largest_force_ev_per_angstrom": 0.011, "relaxed_positions_of_atoms_that_moved_over_0.15_angstrom": {"O5": [2.03, 9.63, 9.09], "O7": [8.23, 1.34, 6.41], "O8": [6.26, 8.17, 11.11], "O10": [3.96, 5.42, 5.65], "O13": [7.13, -0.36, 9.85], "O14": [5.27, 5.78, 10.71], "O15": [6.33, 10.88, 7.55], "O19": [2.96, 11.1, 11.23], "O21": [5.06, 1.31, 9.26], "O22": [7.93, 8.62, 1.52], "O24": [5.13, 9.67, 1.35], "O28": [0.75, 6.48, 1.57], "O29": [8.7, 1.67, 2.66], "O34": [3.6, 7.79, 10.45], "O37": [2.74, 9.44, 1.81], "O39": [6.61, 1.52, 3.98], "O42": [5.57, 0.59, 0.14], "O47": [3.18, 7.45, 4.13], "O49": [6.47, 3.61, 10.28], "O50": [3.55, 2.36, 7.4], "O55": [2.41, 0.85, 8.85], "O58": [7.05, 5.8, 8.71], "O61": [8.9, 3.15, 11.58], "O62": [11.1, 11.59, 2.17], "O64": [7.2, 10.95, 2.16], "O65": [4.29, 1.17, 2.85], "O68": [7.84, 1.87, 8.76], "O71": [3.25, 2.08, 0.91], "Si76": [4.94, 7.25, 11.23], "Si84": [2.0, 10.93, 9.96], "Si86": [5.81, 11.03, 9.08], "Si87": [3.6, 1.99, 9.0], "Zr91": [7.3, 1.91, 10.67], "Zr94": [1.81, 7.98, 0.62], "Zr95": [3.91, 11.23, 1.09], "Zr99": [6.82, 9.81, 0.27], "Zr104": [9.75, 7.85, 0.69], "As108": [7.0, 1.41, 2.18]}}]}